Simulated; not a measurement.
{"series": "desorption of a radical, as the crystal changes (reaction: CH₃* → CH₃(g); face: (001)-c(4×4)β; cover of the other sites: none; other atom's group: nothing; at a surface As atom)", "what_changes": "the crystal", "about": "These values are gathered from the members' own records, and the series may have further members that aren't given here. A pair of members is compared in the methods that have both. The methods disagree on it if two put it in opposite orders, each by more than any stated margin, and it's otherwise too close to tell if one is within that margin. Signs are counted likewise. A percentage is null where the mean size is within the margin. Agreement between methods doesn't show that they're right.", "quantities": [{"quantity": "the desorption energy, in eV", "methods_and_checks": ["Plane-wave PAW DFT on slabs in the DFT code, with no zero-point terms. A learned potential proposed the structures, r²SCAN+rVV10 converged them, and any other method is a single point on those. Too few measurements were found to check this sort of step. Against the measured barrier to methyl's desorption from GaAs(001), whose face and coverage needn't be ours, r²SCAN+rVV10 was 0.37 eV too low (19% of its size). On the same structures the error was 0.26 eV (13%) in HSE06-D3(BJ), 0.36 eV (18%) in rev-vdW-DF2, 0.74 eV (38%) in RPBE. RPBE has no dispersion term, so can put a state that dispersion binds, as it does a large adsorbed molecule, far too high. The methods' agreement is therefore also counted without it."], "members": [{"member": "AlAs", "r²SCAN+rVV10": 1.2, "HSE06-D3(BJ)": 1.29, "rev-vdW-DF2": 1.38, "RPBE": 0.95}, {"member": "GaAs", "r²SCAN+rVV10": 1.17, "HSE06-D3(BJ)": 1.26, "rev-vdW-DF2": 1.34, "RPBE": 0.92}], "agreement": {"margin": 0.03, "all methods but RPBE": {"on_each_member's_sign": {"agree": 2, "disagree": 0}, "on_each_pair's_order": {"agree": 0, "disagree": 0, "too_close_to_tell": 1}}, "all methods": {"on_each_member's_sign": {"agree": 2, "disagree": 0}, "on_each_pair's_order": {"agree": 0, "disagree": 0, "too_close_to_tell": 1}}, "HSE06-D3(BJ) against r²SCAN+rVV10": {"on_each_member's_sign": {"agree": 2, "disagree": 0}, "on_each_pair's_order": {"agree": 0, "disagree": 0, "too_close_to_tell": 1}, "mean_difference": 0.09, "mean_absolute_difference_as_percent_of_the_mean_size": 7.6, "mean_absolute_difference_in_changes_between_members_as_percent_of_their_mean_size": 0.0}, "rev-vdW-DF2 against r²SCAN+rVV10": {"on_each_member's_sign": {"agree": 2, "disagree": 0}, "on_each_pair's_order": {"agree": 0, "disagree": 0, "too_close_to_tell": 1}, "mean_difference": 0.175, "mean_absolute_difference_as_percent_of_the_mean_size": 14.8, "mean_absolute_difference_in_changes_between_members_as_percent_of_their_mean_size": 33.3}, "RPBE against r²SCAN+rVV10": {"on_each_member's_sign": {"agree": 2, "disagree": 0}, "on_each_pair's_order": {"agree": 0, "disagree": 0, "too_close_to_tell": 1}, "mean_difference": -0.25, "mean_absolute_difference_as_percent_of_the_mean_size": 21.1, "mean_absolute_difference_in_changes_between_members_as_percent_of_their_mean_size": 0.0}}}]}